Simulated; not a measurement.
{"formula": "Cs2GeP2", "space_group": "Ibam", "property": "electric field gradients and quadrupole couplings", "method": {"name": "r²SCAN+rVV10", "program": "dft", "known_error": "In our tests on 74 crystals, 83 quadrupole couplings of various elements lay typically 10% from the measured ones, and within 25% four times in five, though small ones can be far off."}, "notes": ["The gradients are for atoms at rest. Vzz is the tensor's principal value of largest size. A coupling is the size of eQVzz/h, for the isotope's tabulated quadrupole moment Q (Stone, IAEA, INDC(NDS)-0833, 2021).", "The remaining notes are on the crystal's structure and ground state.", "The gap in r²SCAN+rVV10 is typically 20 to 30% too narrow, by our tests."], "caution": "Some of these results are doubtful; see the notes after them.", "structure": {"cell": {"a": 7.416, "b": 14.221, "c": 6.367}, "sites": [["Cs", "8j", 0.1633, 0.3519, 0], ["Ge", "4a", 0, 0, 0.25], ["P", "8j", 0.1587, 0.0903, 0]], "relaxed_in": "r²SCAN+rVV10", "starting_structure": "a calculated one from the Alexandria database"}, "values": {"sites": {"Cs": {"Vzz_1e21_V_per_m2": -6.87, "asymmetry": 0.99, "isotope": "133Cs", "quadrupole_coupling_size_MHz": 0.57, "highest_NQR_line_MHz": 0.109}, "Ge": {"Vzz_1e21_V_per_m2": -1.64, "asymmetry": 0.39, "isotope": "73Ge", "quadrupole_coupling_size_MHz": 7.78, "highest_NQR_line_MHz": 1.28}, "P": {"Vzz_1e21_V_per_m2": -8.62, "asymmetry": 0.89}}}, "ground_state": {"method": "r²SCAN+rVV10", "program": "dft", "energy_above_hull_meV_per_atom": 0, "magnetic_order": "none"}, "notes_on_the_results": {"notes": ["Where the asymmetry is near 1, Vzz's sign and axis say little."]}, "run_times": {"this_property": ["r²SCAN+rVV10 single point with electric field gradients (10 atoms, 120 k-points): 35 s on 4 vCPUs (Intel Xeon)."]}}